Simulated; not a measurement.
{"formula": "AcNpPO2", "space_group": "Cmcm", "property": "magnetic ordering temperature, exchange couplings and magnons", "method": {"name": "r²SCAN linear response, with a classical Monte Carlo", "program": "The DFT code and UppASD 6.0.2", "known_error": "Our tests had too few crystals with such spins to give its error, but a weak ferromagnet's temperature can be over ten times too high."}, "notes": ["These values belong to the calculated collinear order, which may well not be the real one, and another order would have others.", "The spins are turned slightly, with all the electrons free to relax, and the energy is mapped on E = −Σ J e·e over pairs of unit vectors, so a positive J favours parallel spins.", "The response is on a k-mesh of 144 points, with 112 empty bands and a smearing of 0.05 eV.", "The Curie–Weiss temperature is much rougher than an ordering temperature, and can have the wrong sign where couplings compete.", "The remaining notes are on the crystal's structure and ground state.", "A partly filled 5f shell has several states in r²SCAN, and a calculation can end in one that is up to 0.1 eV per atom above the lowest, with another gap and another ranking of the magnetic orders.", "The ground state's moments on neptunium are the spins alone, without the orbital moments that spin–orbit coupling brings. The real moments on neptunium, and their order, may be quite different, or they may vanish.", "DFT can miss strong correlation in the 5f bands of neptunium, so the real states at the Fermi level may be quite different.", "Without a U, r²SCAN can turn an insulating oxide or halide with moments into a metal.", "r²SCAN can give a metal moments that are too large, or that the real one lacks, and can choose the wrong order."], "caution": "Some of these results are doubtful; see the notes after them.", "values": {"curie_temperature_K": null}, "structure": {"cell": {"a": 4.073, "b": 12.299, "c": 7.717}, "sites": [["Ac", "4c", 0, 0.2692, 0.25], ["Np", "4a", 0, 0, 0], ["P", "4c", 0, 0.5382, 0.25], ["O", "8f", 0, 0.1657, 0.5563]], "relaxed_in": "r²SCAN", "starting_structure": "a calculated one from the Alexandria database"}, "ground_state": {"method": "r²SCAN", "program": "dft", "energy_above_hull_meV_per_atom": 6, "magnetic_order": "ferromagnetic", "kind_of_order_is_decided_in_this_method": false}, "notes_on_the_results": {"notes": ["Because of the f moments of Np, none of the figures below is given as a value.", "In this calculation it is an insulator, with a gap of 0.17 eV. That is judged on a k-mesh, between whose points so narrow a gap may close. Its spins are Np 3.00 μB, with what they induce around them. Spin–orbit coupling is left out, and the functional describes the f moments of Np badly, so what follows may be far from the truth.", "The chief couplings in meV, each with the first atom's number of such neighbours: Np–Np +13.2 (2 at 3.86 Å), +6.6 (2 at 4.07 Å), +4.6 (4 at 5.61 Å), +0.04 (8 at 7.54 Å), +2.1 (2 at 7.72 Å), +0.9 (4 at 8.73 Å).", "All of one atom's couplings add up to: Np +65.5 meV. The model fades them out between 7 and 14 Å, and each sum is of the faded ones, though the chief couplings are given whole.", "In the model this order is stable against every small turn, so no spiral, canting or other order lies lower.", "In a classical Monte Carlo (UppASD) it orders at 140 K, against 253 K in mean field. In one direction its order has next to no stiffness, since its layers or chains are hardly coupled or since couplings cancel, and a lone layer or chain of such spins never quite orders. So the Monte Carlo's figure is only an estimate: the temperature at which the order spreads across the finite sample that was simulated, or across one of its layers. Whether and where the real crystal orders would depend on its anisotropy and on quantum fluctuations, which are left out. The Curie–Weiss temperature is +253 K for these classical spins, and would be (S + 1)/S times that for quantum spins S with the same magnons.", "Magnons, by UppASD's linear spin-wave theory without anisotropy: their band is 61 meV wide, and the stiffness D of ħω = Dq² is 38 meV Å², the geometric mean of three principal values that run from 0.77 to 390. That is an exchange stiffness A of 0.47 pJ/m.", "The remaining notes are on the crystal's structure and ground state.", "The magnetic order is undecided, since the lowest states are too close to rank with confidence."]}, "run_times": {"this_property": ["r²SCAN single point (10 atoms, 96 k-points, spin-polarised, light settings): 1.8 min on 4 vCPUs (Intel Xeon).", "r²SCAN single point with exchange couplings (10 atoms, 144 k-points, spin-polarised): 3.7 min on 16 vCPUs (Intel Xeon).", "UppASD, classical Heisenberg Monte Carlo temperature scan with the model's ground state and spin waves (2 spins and 114 couplings per cell, supercells of some thousands of spins): 42 s on 16 vCPUs (Intel Xeon).", "Together these used 77 vCPU-minutes."]}}